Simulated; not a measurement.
{"formula": "Ag7SeS2F2", "space_group": "Imm2", "property": "relaxed structure and formation energy", "method": {"name": "r²SCAN", "program": "dft", "known_error": "On compounds other than oxides and halides in our tests, it missed measured formation enthalpies by 0.06 eV per atom and volumes by 1.6% on average. Its competing phases and elements may have used any of our builds. Put on one zero, their energies agreed within 0.13 meV per atom in nine of ten, but about one magnetic run in fifty ended in another state."}, "notes": ["DFT took every step of the relaxation. No distortion of lower symmetry was looked for, except any that an order of spins or orbitals brings, so the crystal may be unstable against one.", "The hull is built from a list of measured and predicted phases of these elements, in the same method. Most of those were relaxed by a learned potential and then loosely by DFT, which in a few left the potential's cell as it was.", "In our tests the cohesive energies of 22 transition metals missed by 0.4 eV per atom on average, and a compound carries its elements' errors in proportion.", "The states at the Fermi level are averaged over about 0.1 eV.", "A label such as Ag1 counts that element's sites, in the structure's order.", "The formation energy is relative to fcc Ag, trigonal Se, orthorhombic S₈ and F₂ molecules.", "Our list of phases has no other structure of this formula, so none was compared."], "caution": "Some of these results are doubtful; see the notes after them.", "values": {"formation_energy_eV_per_atom": -0.413, "energy_above_hull_meV_per_atom": 77, "cohesive_energy_eV_per_atom": 2.94, "band_gap_eV": 0.0, "states_at_fermi_level_per_eV_per_atom": 0.27, "unenhanced_sommerfeld_coefficient_mJ_per_K2_per_mol_of_atoms": 0.63, "density_g_per_cm3": 6.46, "volume_Å3_per_atom": 20.05, "magnetic_order": "none", "dimensions_of_bonding": 3, "is_polar": true, "nearest_neighbours_Å": {"Ag–F": 2.34, "Ag–S": 2.44, "Ag–Se": 2.52}, "neighbours": {"Ag1": "2 Se at 2.63 Å (94° apart), 4 Ag at 2.97 Å and 2 S at 3.15 Å [2 more Se at 3.49 Å]", "Ag2": "2 S at 2.44 and 2.47 Å, 1 F at 2.53 Å and 4 Ag (1 at 2.89, 1 at 2.96 and 2 at 3.08 Å)", "Ag3": "4 F (2 at 2.34, 1 at 2.47 and 1 at 2.50 Å), 1 S at 2.45 Å and 2 Ag at 2.89 and 2.96 Å", "Ag4": "2 S at 2.48 Å, 1 Se at 2.52 Å and 4 Ag (2 at 2.97 and 2 at 3.08 Å) [distorted AgS₂Se trigonal plane]", "Se": "4 Ag (2 at 2.52 and 2 at 2.63 Å)", "S": "6 Ag (5 at 2.44 to 2.48 and 1 at 3.15 Å)", "F": "5 Ag at 2.34 to 2.53 Å"}, "lowest_mixture_of_other_formulas": [{"formula": "Ag3SeF", "space_group": "P2_1/c", "share_of_atoms": 0.417, "formation_energy_eV_per_atom": -0.573, "structure_is_from": "OQMD"}, {"formula": "Ag2S", "space_group": "Cmcm", "share_of_atoms": 0.292, "formation_energy_eV_per_atom": -0.125, "structure_is_from": "the Materials Project"}, {"formula": "Ag3SF2", "space_group": "Immm", "share_of_atoms": 0.25, "formation_energy_eV_per_atom": -0.845, "structure_is_from": "Alexandria"}, {"formula": "AgS2", "space_group": "Pa-3", "share_of_atoms": 0.042, "formation_energy_eV_per_atom": -0.08, "structure_is_by_analogy": true}], "energy_above_that_mixture_meV_per_atom": 77}, "structure": {"cell": {"a": 3.842, "b": 26.617, "c": 4.705}, "sites": [["Ag", "2a", 0, 0, 0], ["Ag", "4d", 0, 0.1446, 0.4338], ["Ag", "4d", 0, 0.21, 0.9248], ["Ag", "4d", 0, 0.4288, 0.2341], ["Se", "2b", 0, 0.5, 0.8809], ["S", "4d", 0, 0.118, 0.9374], ["F", "4d", 0, 0.2397, 0.4217]], "relaxed_in": "r²SCAN", "before_relaxation": {"source": "a calculated one from the Alexandria database", "space_group": "Imm2", "cell": {"a": 4.331, "b": 23.299, "c": 5.02}, "sites": [["Ag", "2a", 0, 0, 0], ["Ag", "4d", 0, 0.1205, 0.3653], ["Ag", "4d", 0, 0.222, 0.8587], ["Ag", "4d", 0, 0.429, 0.2055], ["Se", "2b", 0, 0.5, 0.8081], ["S", "4d", 0, 0.1145, 0.8697], ["F", "4d", 0, 0.2293, 0.3593]]}}, "notes_on_the_results": {"notes": ["The crystal's relaxation moved far from the starting structure.", "Through its 0 to 2 Se, 1 to 2 S and 0 to 4 F, each Ag shares edges with 0 to 6 Ag, and corners with 9 to 16 Ag (Ag–S/Se/F–Ag 62 to 176°).", "Started from a learned potential's guess instead, DFT relaxes the crystal into another form, which isn't clearly lower.", "No lower state came from starting with parallel spins."]}, "run_times": {"relaxation_and_ground_state": ["The learned potential PET-MAD, first guess at the structure, which DFT may not use (12 atoms): 16 s on 4 vCPUs (AMD EPYC).", "r²SCAN single point, 9 runs (12 atoms): from 16 s (160 k-points, light settings) to 1.9 min (160 k-points, spin-polarised, light settings) on 4 vCPUs (Intel Xeon), summing to 8.2 min.", "r²SCAN single point, 13 runs: from 19 s (12 atoms, 196 k-points, spin-polarised, light settings) to 99 s (12 atoms, 480 k-points, spin-polarised) on 16 vCPUs, summing to 9.7 min.", "r²SCAN relaxation, 3 runs (12 atoms): from 11 s (80 k-points, 3 steps) to 2.0 min (240 k-points, spin-polarised, 9 steps) on 16 vCPUs (Intel Xeon), summing to 2.6 min.", "r²SCAN relaxation (12 atoms, 64 k-points, 9 steps): 65 s on 4 vCPUs (Intel Xeon).", "r²SCAN single point with band energies (12 atoms, 200 k-points, bands at 171 k-points): 27 s on 16 vCPUs (Intel Xeon).", "Together these used 4.0 vCPU-hours."]}}